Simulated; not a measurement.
{"material": "P6₃/mmc Ti₂AlN(0001) on Pm-3m Ba₃SnO(111)", "family": "joints between two conductors", "design": {"substrate": "Ba3SnO", "film": "Ti2AlN", "fit": 1}, "method": "One abrupt interface between two stoichiometric slabs in vacuum, at 0 K, with the film strained to the substrate. Indices are on the axes of each space group's standard setting. Each crystal was relaxed beforehand in r²SCAN+rVV10 in VASP. The learned potential PET-MAD ranked its faces and endings, and with D3 chose the arrangement, and but for magnetic metals and some other magnets set the film's thinning and inner displacements and each slab's far face, which DFT holds as they are. r²SCAN+rVV10 in our DFT code (PAW, 480 eV, dipole correction) relaxed up to 6 Å on each side of the interface, and the same atoms of each slab alone, for up to three pairs of endings. The values are those of the pair with the highest work of separation less the cost of its two cuts, which is the potential's less what the bare slabs gain in DFT.", "check_against_measurements": {"summary": "The works were compared with published values for 30 pairs. The 6 pairs of solid elements, whose values rest on estimated surface energies, were 0.27 J/m² off (root mean square), but the 24 of a metal on a carbide, nitride or boride, mostly measured as liquid drops and then raised by 28% (the median by which the solid metals' calculated surface energies exceed their liquids' measured surface tensions), were 1.3 J/m² too high on average, and their differences hardly beat predicting none (1.15 against 1.26 J/m²). The work functions of 41 faces, nearly all of elements, were 0.31 eV off, and 0.11 eV too low on average. Works between other compounds, and the distance, are unchecked. About a fifth of the library was added after this comparison: most of its magnets, ordered alloys and semimetals, every crystal of over 24 atoms, and those with Pr, Nd or a noble gas.", "properties": {"work of separation": {"bar": "missed, with an error in a change of 1.18 J/m², against a bar of 0.45 and 1.44 for predicting no change", "least_change_taken_as_resolved": "1.45 J/m²"}, "contact potential": {"bar": "missed, with an error in a change of 0.41 eV, against a bar of 0.30 and 0.82 for predicting no change", "least_change_taken_as_resolved": "0.45 eV"}}}, "warnings": ["Nothing tests how far the two crystals would react in time, or whether this interface could be grown. Other faces, endings or oxygen contents can give very different values."], "caution": "Some of these results are doubtful; see the notes after them.", "substrate": {"formula": "Ba3SnO", "space_group": "Pm-3m", "lattice_lengths_A": [5.438, 5.438, 5.438], "face": "(111)", "cells_in_the_ending": 1, "outer_planes_before_relaxing": "O, Ba₃Sn at 1.6 Å", "on_the_relaxed_bare_face": "each element's outermost atom lies at a depth of 0.0 Å for O, 0.4 Å for Ba and 1.1 Å for Sn", "bare_work_function_eV": 2.63}, "film": {"formula": "Ti2AlN", "space_group": "P6_3/mmc", "lattice_lengths_A": [2.975, 2.975, 13.605], "face": "(0001)", "cells_in_the_ending": 1, "outer_planes_before_relaxing": "Ti, N at 1.2 Å, Ti at 2.3 Å", "on_the_relaxed_bare_face": "each element's outermost atom lies at a depth of 0.0 Å for Ti, 1.2 Å for N and 4.6 Å for Al", "note": "The lattice lengths are the unstrained crystal's, and the bare levels the strained film's.", "bare_work_function_eV": 4.91}, "fit": "7 cells of Ti₂AlN(0001) on 1 of Ba₃SnO(111), with [1-540] along [10-1], in 51.2 Å² and 76 atoms; the film is strained by −2.3% and −2.3% in the plane and +1.4% along its normal", "values": {"work_of_separation_J_per_m2": 2.42, "shortest_distance_across_A": 2.09, "contact_potential_eV": 2.28}, "standard_errors": {"contact_potential_eV": 0.11}, "definitions": {"work_of_separation_J_per_m2": "The energy to part the interface into two relaxed slabs, with the film still strained.", "shortest_distance_across_A": "The shortest distance between an atom of the substrate and one of the film.", "contact_potential_eV": "The film's work function less the substrate's, on the bare faces that join.", "standard_errors": "Rough allowances for tied endings, a field in a slab, charge in r²SCAN's bands or a semimetal's gap on the k-mesh. They aren't statistical, and leave out the method's own error."}, "search": ["the learned potential PET-MAD, with D3's dispersion, relaxed 64 placings of 4 pairs of endings, and has a work of separation of 2.82 J/m² for this one", "Ba₃SnO ends, before relaxing and in one cell of its face, in O, Ba₃Sn at 1.6 Å", "Ti₂AlN ends, before relaxing and in one cell of its face, in Ti, N at 1.2 Å, Ti at 2.3 Å"], "other_endings": ["in the same DFT with Ba₃SnO ending in Ba₃Sn, O at 1.6 Å, which ranks 0.14 J/m² behind: contact potential +2.33 eV and work of separation 2.28 J/m², with a bare work function of 2.58 eV for Ba₃SnO and Ti–Sn nearest across (its joined cell's furthest atom, of Sn, moved 0.51 Å)", "in the same DFT with Ba₃SnO ending in Ba₃Sn, O at 1.6 Å and Ti₂AlN ending in Al, Ti at 2.2 Å, which ranks 1.01 J/m² behind: contact potential +1.47 eV and work of separation 1.42 J/m², with a bare work function of 2.58 eV for Ba₃SnO, a bare work function of 4.05 eV for Ti₂AlN and Al–Sn nearest across (its joined cell's furthest atom, of Sn, moved 0.33 Å)"], "bonding": "shortest distance across 2.09 Å (Ti–O, the film's atom first); contacts within 1.17 times their covalent radii and 0.7 Å of both atoms' shortest: Ti–O 5.9 per nm² at 2.09–2.10 Å, Ti–Sn 5.9 per nm² at 3.09–3.11 Å, Ti–Ba 5.9 per nm² at 3.82–3.85 Å", "structure": {"cell_A": [[7.69, 0.0, 0.0], [-3.845, 6.66, 0.0], [0.0, 0.0, 38.4]], "symbols": "Ba Ba Ba Sn O Ba Ba Ba Sn O Ba Ba Ba Sn O Ba Ba Ba Sn O Al Ti N Ti Al Ti N Ti Al Ti N Ti Al Ti N Ti Al Ti N Ti Al Ti N Ti Al Ti N Ti Al Ti N Ti Al Ti N Ti Al Ti N Ti Al Ti N Ti Al Ti N Ti Al Ti N Ti Al Ti N Ti", "substrate_atoms": 20, "positions_from_the_learned_potential_A": [[5.76, 1.11, 7.34], [3.84, 4.43, 7.34], [1.94, 1.1, 7.33], [0.01, 4.44, 7.42], [3.84, 2.21, 8.6], [1.91, 3.33, 10.46], [0.0, 6.64, 10.45], [-1.9, 3.34, 10.45], [0.0, 0.0, 10.23], [0.0, 4.44, 11.97], [-1.95, 5.46, 13.57], [0.11, 2.21, 13.53], [1.93, 5.65, 13.47], [3.85, 2.22, 13.52], [7.68, 0.0, 15.05], [5.84, 1.31, 16.57], [3.58, 4.42, 16.58], [2.04, 0.92, 16.59], [-0.03, 4.44, 17.02], [3.81, 2.24, 18.37], [3.82, 2.24, 31.07], [3.27, 3.83, 28.82], [4.91, 3.51, 27.63], [3.81, 2.25, 26.45], [3.26, 3.83, 24.22], [3.81, 2.25, 22.03], [4.92, 3.52, 20.82], [3.28, 3.78, 19.68], [1.62, 4.14, 31.07], [1.07, 5.73, 28.82], [2.72, 5.42, 27.63], [1.62, 4.15, 26.45], [1.07, 5.74, 24.22], [1.61, 4.15, 21.97], [2.72, 5.42, 20.82], [1.09, 5.7, 19.58], [1.07, 1.29, 31.07], [0.52, 2.88, 28.82], [2.17, 2.56, 27.63], [1.07, 1.29, 26.45], [0.52, 2.88, 24.22], [1.06, 1.29, 21.99], [2.16, 2.56, 20.82], [0.48, 2.87, 19.58], [-0.58, 6.05, 31.07], [2.72, 0.97, 28.82], [4.36, 0.66, 27.63], [-0.58, 6.05, 26.45], [2.72, 0.98, 24.22], [-0.58, 6.04, 21.98], [4.37, 0.65, 20.82], [2.75, 1.02, 19.68], [-1.13, 3.19, 31.07], [-1.68, 4.78, 28.82], [-0.03, 4.47, 27.63], [-1.13, 3.2, 26.45], [-1.68, 4.79, 24.22], [-1.12, 3.2, 21.97], [-0.03, 4.46, 20.77], [-1.66, 4.82, 19.58], [6.02, 0.34, 31.07], [5.46, 1.93, 28.82], [-0.58, 1.61, 27.63], [6.01, 0.34, 26.45], [5.46, 1.93, 24.22], [6.01, 0.34, 21.99], [-0.58, 1.6, 20.82], [5.41, 1.93, 19.68], [4.37, 5.09, 31.07], [7.66, 0.02, 28.82], [-2.23, 6.37, 27.63], [4.36, 5.1, 26.45], [7.66, 0.03, 24.22], [4.37, 5.1, 21.99], [-2.24, 6.37, 20.82], [7.66, 0.02, 19.64]], "relaxed_positions_A": [[5.76, 1.11, 7.34], [3.84, 4.43, 7.34], [1.94, 1.1, 7.33], [0.01, 4.44, 7.42], [3.84, 2.21, 8.6], [1.91, 3.33, 10.46], [0.0, 6.64, 10.45], [-1.9, 3.34, 10.45], [0.0, 0.0, 10.23], [0.0, 4.44, 11.97], [-1.93, 5.46, 13.61], [0.1, 2.22, 13.58], [1.91, 5.64, 13.53], [3.85, 2.22, 13.46], [7.69, 0.0, 15.04], [5.84, 1.31, 16.57], [3.58, 4.41, 16.57], [2.05, 0.92, 16.58], [-0.03, 4.43, 16.98], [3.82, 2.24, 18.36], [3.82, 2.24, 31.1], [3.27, 3.82, 28.85], [4.92, 3.51, 27.67], [3.82, 2.24, 26.48], [3.27, 3.83, 24.25], [3.82, 2.24, 22.0], [4.92, 3.53, 20.8], [3.28, 3.79, 19.66], [1.62, 4.14, 31.1], [1.07, 5.73, 28.85], [2.72, 5.41, 27.67], [1.62, 4.14, 26.48], [1.07, 5.73, 24.25], [1.61, 4.15, 21.99], [2.71, 5.41, 20.81], [1.1, 5.69, 19.59], [1.07, 1.28, 31.1], [0.52, 2.87, 28.85], [2.17, 2.56, 27.67], [1.07, 1.29, 26.48], [0.52, 2.88, 24.25], [1.07, 1.29, 21.99], [2.15, 2.56, 20.81], [0.47, 2.87, 19.59], [-0.57, 6.04, 31.1], [2.72, 0.97, 28.85], [4.37, 0.66, 27.67], [-0.58, 6.05, 26.48], [2.72, 0.98, 24.25], [-0.57, 6.04, 21.99], [4.38, 0.64, 20.81], [2.74, 1.01, 19.67], [-1.12, 3.19, 31.1], [-1.67, 4.78, 28.85], [-0.03, 4.46, 27.67], [-1.13, 3.19, 26.48], [-1.68, 4.78, 24.25], [-1.12, 3.2, 21.99], [-0.03, 4.46, 20.78], [-1.65, 4.83, 19.59], [6.02, 0.33, 31.1], [5.47, 1.92, 28.85], [-0.58, 1.61, 27.67], [6.01, 0.34, 26.48], [5.46, 1.93, 24.25], [6.01, 0.34, 21.99], [-0.58, 1.61, 20.81], [5.42, 1.93, 19.66], [4.37, 5.09, 31.1], [7.66, 0.02, 28.85], [-2.23, 6.36, 27.67], [4.37, 5.1, 26.48], [7.66, 0.02, 24.25], [4.37, 5.1, 21.99], [-2.22, 6.36, 20.81], [7.66, 0.02, 19.67]], "largest_force_eV_per_A": 0.012}, "notes_on_the_results": {"warnings": ["Ba₃SnO has few states at its Fermi level, which its faces, strain or doping can therefore move, and it's calculated without spin–orbit coupling. On this k-mesh its slab shows a gap of 0.21 eV, within which that level is unsure, and the standard errors allow half of it."]}, "run_times": ["structure search with the learned potential PET-MAD and D3 (76 atoms): 95 s on 16 vCPUs (Intel Xeon).", "r²SCAN+rVV10 relaxation of a slab in our DFT code, 5 runs (56 to 76 atoms): 49 to 586 s each on 16 vCPUs (AMD EPYC, Intel Xeon).", "r²SCAN+rVV10 single point of a slab in our DFT code, 3 runs (76 atoms): 203 to 354 s each on 60 vCPUs (Intel Xeon).", "r²SCAN+rVV10 relaxation of a slab in our DFT code, 2 runs (20 atoms): 85 to 131 s each on 16 vCPUs (AMD EPYC, Intel Xeon).", "r²SCAN+rVV10 single point of a slab in our DFT code, 2 runs (20 atoms): 228 to 340 s each on 16 vCPUs (Intel Xeon).", "r²SCAN+rVV10 single point of a slab in our DFT code, 2 runs (56 atoms): 51 to 183 s each on 16 vCPUs (AMD EPYC)."]}